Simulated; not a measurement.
{"material": "amorphous Zn₅₈Sn₂₅In₁₀Ge₇ oxide", "family": "amorphous oxide semiconductors", "design": {"base": "Zn", "second": "Sn", "second_percent": 25, "third": "Ge", "third_percent": 7, "fourth": "In", "fourth_percent": 10}, "nominal_atomic_percent": {"Ge": 2.95, "In": 4.22, "O": 57.81, "Sn": 10.55, "Zn": 24.47}, "method": "One cell of this glass, which learned potentials quenched from the melt and DFT then relaxed. One cell's values scatter about the glass's. Springs kept the hot anions from pairing. So fast a quench leaves more disorder than a real glass has, and the composition may really crystallise or unmix. VASP then calculated the cells in r²SCAN+rVV10 at one k-point, without spin. A cell counts as relaxed if no force is over 0.15 eV/Å. A learned potential proposes how the ions follow a strain or a field, and directions in which it slides are pinned. That can leave one cell's modulus a fifth too high. The moduli are Voigt's averages, an upper bound. Neighbours are counted within 1.32 times the cation's usual distance to its three nearest anions, and their means are over the cations. The mean bond length averages each kind of bond's median. The formation energy is from the elements' crystals and molecules, whose runs had their own cutoff and k-meshes, with no correction. The electrons' responses are plain r²SCAN's. ε∞ is from our DFT code, by perturbation theory on a 3×3×3 mesh, with the cells as VASP had relaxed them. The ions' part of κ is VASP's, with Born charges from a finite field at one k-point. The spectrum is VASP's, of independent electrons on a 3×3×3 mesh, with the empty bands raised by HSE06's shift. Tauc's line is fitted where α is 30,000 to 200,000 per cm, and no gap is given where it ends well below the cells' lowest transitions. The index is at 633 nm, from our DFT code's ε∞, with that spectrum's dispersion.", "check_against_measurements": {"summary": "Against measurements on dense films and bulk glasses of oxides and oxynitrides, this method's mean error, and its root-mean-square error in a change, were: density 1% low and 5% (45 cases); Young's modulus 18% low and 21% (29 cases); index 1% high and 3% (34 cases); dielectric constant κ 3% low and 37% (76 cases); Tauc gap 13% low and 23% (31 cases, and 1 with no value). Over amorphous materials of all sorts, they were 1% high and 2% for 50 bond lengths, and 1% high and 13% for 53 coordination numbers. No formation energy or thermal conductivity was compared. Those cases had ε∞ from VASP's finite field at one k-point, so the index and κ with our DFT code's ε∞ haven't been compared with measurements.", "properties": {"density": {"bar": "met", "least_change_taken_as_resolved": "12%"}, "Young's modulus": {"bar": "missed, with an error in a change of 21% (23% among films), against a bar of 11% and 64% for predicting no change", "least_change_taken_as_resolved": "26%"}, "refractive index": {"bar": "missed, with an error in a change of 4.1% among films, against a bar of 3.5% and 19% for predicting no change", "least_change_taken_as_resolved": "7%"}, "dielectric constant κ": {"bar": "missed, with an error in a change of 37% (45% among films), against a bar of 15% and 90% for predicting no change", "least_change_taken_as_resolved": "57%"}, "mean bond length": {"bar": "missed, with an error in a change of 2.7% among films, against a bar of 2% and 22% for predicting no change", "least_change_taken_as_resolved": "4%"}, "mean coordination number": {"bar": "missed, with an error in a change of 13% (15% among films), against a bar of 10% and 69% for predicting no change", "least_change_taken_as_resolved": "17%"}}}, "atoms_in_the_cell": {"Ge": 3, "In": 4, "O": 58, "Sn": 11, "Zn": 24}, "density_g_per_cm3": 6.024, "youngs_modulus_gpa": 103.443, "mean_coordination": 4.833, "mean_bond_length_angstrom": 2.021, "formation_energy_ev_per_atom": -1.649, "static_dielectric_constant": 13.953, "refractive_index": 2.132, "bulk_modulus_gpa": 100.762, "shear_modulus_gpa": 38.92, "electronic_dielectric_constant": 4.274, "hse06_gap_between_levels_at_gamma_ev": 2.216, "failures": [], "structure_from_the_learned_potential": {"cubic_cell_side_angstrom": 10.75, "positions_angstrom": {"Ge": [[1.218, 5.757, 7.551], [6.576, 7.165, 9.655], [1.254, 1.727, 10.084]], "In": [[10.108, 6.568, 10.26], [1.747, 4.611, 1.33], [9.25, 5.652, 2.935], [4.406, 9.171, 8.945]], "O": [[3.027, 1.054, 4.367], [1.154, 6.479, 0.696], [8.625, 1.758, 0.24], [10.607, 9.904, 5.069], [3.473, 8.86, 4.884], [6.081, 1.864, 1.776], [8.374, 7.336, 9.3], [0.293, 1.488, 3.069], [2.929, 2.089, 9.731], [0.194, 1.929, 5.948], [6.7, 8.936, 5.381], [8.028, 10.119, 9.594], [0.831, 4.235, 8.576], [5.278, 6.698, 3.886], [3.188, 4.981, 10.573], [6.239, 5.53, 6.526], [6.566, 5.349, 9.594], [9.218, 5.328, 0.866], [7.934, 7.565, 3.32], [8.514, 0.341, 7.228], [4.774, 7.246, 9.889], [5.483, 3.315, 3.998], [1.349, 9.601, 2.829], [10.273, 8.473, 0.486], [0.297, 6.893, 8.478], [8.435, 1.166, 4.081], [6.343, 8.32, 8.228], [3.476, 8.355, 1.419], [4.564, 10.531, 7.413], [2.926, 5.86, 7.899], [1.191, 0.166, 0.122], [8.581, 10.122, 2.18], [2.633, 6.206, 2.976], [5.973, 1.788, 9.244], [1.814, 10.275, 6.755], [8.684, 3.237, 8.606], [2.371, 8.615, 9.293], [10.356, 9.362, 8.115], [3.528, 1.068, 1.779], [0.644, 3.009, 0.417], [0.291, 4.354, 3.43], [6.818, 7.936, 0.616], [6.696, 2.671, 6.863], [5.64, 5.093, 1.778], [4.04, 3.376, 7.496], [1.272, 7.193, 6.067], [3.197, 4.917, 5.158], [8.689, 7.584, 6.377], [7.637, 5.258, 4.199], [8.685, 3.367, 2.559], [3.057, 3.585, 2.518], [0.159, 1.536, 8.62], [5.581, 0.891, 5.3], [4.64, 10.316, 10.594], [8.943, 3.493, 5.744], [5.596, 10.043, 2.936], [10.737, 7.001, 3.678], [0.477, 4.833, 6.189]], "Sn": [[4.269, 4.888, 3.447], [1.416, 5.701, 4.552], [10.662, 0.212, 6.933], [7.031, 6.951, 5.192], [4.999, 1.703, 7.359], [7.959, 1.348, 9.186], [1.982, 10.14, 4.721], [8.315, 8.89, 7.934], [9.859, 2.659, 4.139], [10.281, 3.301, 7.323], [4.885, 1.192, 3.353]], "Zn": [[7.512, 1.16, 5.715], [2.883, 7.091, 10.575], [3.757, 7.896, 3.267], [0.579, 9.384, 9.895], [7.374, 9.485, 3.583], [7.035, 4.276, 8.063], [2.868, 3.924, 8.953], [2.088, 1.95, 2.815], [6.767, 3.613, 2.426], [4.684, 1.469, 0.116], [8.458, 9.173, 0.512], [5.005, 9.741, 5.649], [5.023, 5.087, 10.679], [1.595, 8.454, 7.536], [5.318, 9.191, 1.204], [10.259, 7.962, 5.348], [7.926, 1.193, 1.994], [2.719, 10.156, 1.169], [9.455, 3.414, 0.642], [4.308, 5.187, 6.72], [10.265, 10.466, 3.014], [0.802, 7.893, 2.022], [6.938, 3.877, 5.342], [6.54, 6.777, 2.219]]}}, "structure_relaxed_by_dft": {"cubic_cell_side_angstrom": 10.729, "positions_angstrom": {"Ge": [[1.224, 5.759, 7.534], [6.566, 7.137, 9.629], [1.243, 1.713, 10.072]], "In": [[10.082, 6.552, 10.239], [1.743, 4.588, 1.339], [9.233, 5.644, 2.923], [4.396, 9.148, 8.934]], "O": [[3.016, 1.063, 4.372], [1.14, 6.445, 0.692], [8.604, 1.754, 0.232], [10.584, 9.895, 5.06], [3.457, 8.838, 4.89], [6.066, 1.866, 1.767], [8.361, 7.321, 9.269], [0.288, 1.478, 3.065], [2.923, 2.055, 9.702], [0.196, 1.93, 5.934], [6.721, 8.938, 5.403], [7.985, 10.1, 9.566], [0.832, 4.234, 8.561], [5.27, 6.703, 3.895], [3.177, 4.941, 10.556], [6.235, 5.524, 6.521], [6.563, 5.321, 9.579], [9.16, 5.327, 0.854], [7.933, 7.563, 3.318], [8.495, 0.346, 7.208], [4.761, 7.21, 9.87], [5.476, 3.308, 3.998], [1.366, 9.572, 2.827], [10.25, 8.451, 0.494], [0.288, 6.89, 8.457], [8.399, 1.174, 4.067], [6.318, 8.291, 8.196], [3.474, 8.324, 1.407], [4.562, 10.505, 7.408], [2.934, 5.874, 7.897], [1.164, 0.158, 0.146], [8.574, 10.105, 2.169], [2.634, 6.194, 2.968], [5.949, 1.788, 9.227], [1.816, 10.274, 6.758], [8.68, 3.241, 8.587], [2.364, 8.603, 9.285], [10.322, 9.345, 8.101], [3.514, 1.059, 1.78], [0.636, 3.003, 0.42], [0.304, 4.338, 3.412], [6.805, 7.92, 0.61], [6.684, 2.656, 6.862], [5.625, 5.09, 1.786], [3.999, 3.364, 7.456], [1.287, 7.185, 6.049], [3.192, 4.907, 5.157], [8.686, 7.54, 6.367], [7.624, 5.247, 4.186], [8.675, 3.37, 2.551], [3.07, 3.572, 2.518], [0.149, 1.531, 8.605], [5.555, 0.889, 5.292], [4.623, 10.294, 10.58], [8.93, 3.506, 5.734], [5.585, 10.027, 2.948], [10.723, 6.985, 3.668], [0.476, 4.831, 6.173]], "Sn": [[4.269, 4.886, 3.45], [1.416, 5.689, 4.541], [10.641, 0.215, 6.923], [7.029, 6.942, 5.18], [4.976, 1.701, 7.342], [7.935, 1.354, 9.159], [1.975, 10.132, 4.724], [8.285, 8.873, 7.9], [9.835, 2.653, 4.13], [10.268, 3.303, 7.302], [4.869, 1.207, 3.348]], "Zn": [[7.477, 1.132, 5.702], [2.869, 7.049, 10.536], [3.745, 7.897, 3.261], [0.568, 9.363, 9.874], [7.38, 9.491, 3.593], [7.037, 4.276, 8.039], [2.863, 3.901, 8.934], [2.075, 1.95, 2.809], [6.761, 3.612, 2.419], [4.677, 1.475, 0.123], [8.438, 9.162, 0.505], [5.001, 9.712, 5.636], [5.013, 5.082, 10.665], [1.6, 8.442, 7.522], [5.32, 9.176, 1.212], [10.24, 7.951, 5.327], [7.909, 1.193, 1.99], [2.727, 10.126, 1.137], [9.427, 3.414, 0.631], [4.312, 5.187, 6.721], [10.276, 10.424, 2.951], [0.817, 7.868, 2.013], [6.926, 3.862, 5.336], [6.525, 6.779, 2.214]]}}, "run_times": ["r²SCAN response to a field in our DFT code, 4 runs (97 to 102 atoms): 29 to 36 s each on one H100."]}